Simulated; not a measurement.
{"molecule": "Ti(OH)3", "what": "The cross section and rate for the ionisation of trihydroxotitanium by electrons, with its polarisability, in the gas", "formula": "H3O3Ti", "ligands": {"OH": "hydroxo"}, "about": "Each species is calculated as one molecule in vacuum, in its lowest form found. Molecules are chosen to fill series, and some have never been made.", "series": ["The ions of M(OH)3, in the gas", "The ions of Ti(OH)2X, in the gas", "The ions of TiX3, in the gas", "The ions of TiF₃₋ₙ(OH)ₙ, in the gas", "The ions of TiCl₃₋ₙ(OH)ₙ, in the gas", "The ions of Ti(NMe2)₃₋ₙ(OH)ₙ, in the gas", "The ions of Ti(OH)ₙ, in the gas"], "method": {"structure": "The lowest form found of the neutral, a doublet, from starts that the learned potential OrbMol-v2 proposed. It was relaxed in ωB97X-D3(BJ), in PySCF.", "cross_section": "The binary-encounter-Bethe (BEB) model of Kim and Rudd (Phys. Rev. A 50, 3954), a formula with no fitted constant, on the binding and kinetic energies of Hartree–Fock orbitals from PySCF 2.15.1. Those are in def2-TZVP. The level with the largest share (94%) of the orbital that ωB97X-D3(BJ)'s ion lacks is moved to ωB97M-V's vertical ionisation energy, as is any that lies above that, and the others keep Hartree–Fock's energies, which are often too deep. The rates depend strongly on those levels, so they're rougher than the peak. It's the total over all the ions that a collision gives, but leaves out excitation followed by autoionisation. Orbitals of like energies are listed together. Atoms beyond Ne have that basis uncontracted, and SBKJC core potentials, after Huo and Kim (Chem. Phys. Lett. 319, 576). Ionisation from those cores is left out.", "on_G₀W₀'s_levels": "The same sum, on ωB97X-D3(BJ)'s orbitals in that basis, with their binding energies from PySCF's G₀W₀ (density-fitted, by analytic continuation), and with no level moved. Each estimates a band of the photoelectron spectrum, without spin–orbit coupling, though beyond about 20 eV a real band often breaks up into satellites. Levels that DFT puts deeper than 40 eV only keep DFT's energies, and are marked so. A level's make-up is Löwdin's, in the free atoms' orbitals. Each spin has levels of its own, which only roughly stand for the ion's multiplets.", "dipole_and_polarisability": "ωB97M-V without its VV10 term, in PySCF, with all electrons in x2c-TZVPPall and diffuse functions. The polarisability is the electronic part alone, from the dipole in small static fields."}, "checks_against_measurements": ["On 1 measured peak cross section of a transition metal's compound, BEB on Hartree–Fock's levels is off by 0.30 Å² (2.0%), but that is too few to judge. BEB on G₀W₀'s levels is off by 9.7%.", "The rates, and the cross sections away from the peak, aren't checked.", "On 23 measured first photoelectron bands of transition metals' compounds (mostly closed shells), G₀W₀ is off by a mean of 0.25 eV (2.6%) and at most 0.7 eV, which passes the limit of 5% that was set beforehand. Their deeper levels aren't checked.", "On 16 measured polarisabilities (of hydrides, halides, three metallocenes and OsO4), ωB97M-V is off by a mean of 0.31 Å³ (3.6%), which passes the limit of 6% that was set beforehand, as do its trends. It had no case like this one, so this counts as unchecked."], "vertical_ionisation_energy_eV": {"ωB97M-V": 7.77, "PBE0-D3(BJ)": 7.67, "r²SCAN-D4": 7.37, "B2GP-PLYP-D3(BJ)": 7.52, "CCSD(T)": 7.61}, "Hartree–Fock_orbitals_[binding_eV,kinetic_eV,electrons]": [[11.1, 91.9, 1, "moved to the ionisation energy"], [13.1, 59.6, 4], [13.4, 56.9, 4], [13.6, 57.4, 4], [17.9, 57.7, 4], [18.6, 55.0, 2], [34.7, 75.1, 6], [48.6, 66.5, 1], [50.2, 64.5, 2], [51.8, 65.4, 3], [80.0, 37.2, 1], [81.8, 37.3, 1], [558.5, 794.4, 6]], "BEB_cross_section_Å²": {"8 eV": 0.0118, "10 eV": 0.124, "12 eV": 0.231, "15 eV": 0.822, "20 eV": 2.46, "30 eV": 5.1, "50 eV": 7.57, "70 eV": 8.48, "100 eV": 8.72, "200 eV": 7.56, "500 eV": 4.77, "1000 eV": 2.97}, "its_peak": {"eV": 95, "Å²": 8.73}, "BEB_rate_coefficient_for_Maxwellian_electrons_m³_per_s": {"kT = 2 eV": {"value": 1.8e-16, "with_the_methods'_highest_and_lowest_ionisation_energies": [1.8e-16, 2.2e-16]}, "kT = 3 eV": {"value": 1.3e-15, "with_the_methods'_highest_and_lowest_ionisation_energies": [1.3e-15, 1.5e-15]}, "kT = 5 eV": {"value": 9e-15, "with_the_methods'_highest_and_lowest_ionisation_energies": [9e-15, 9.4e-15]}, "kT = 10 eV": {"value": 5.1e-14, "with_the_methods'_highest_and_lowest_ionisation_energies": [5.1e-14, 5.2e-14]}}, "on_G₀W₀'s_levels": {"G₀W₀_levels_[binding_eV,kinetic_eV,electrons,make-up]": [[7.7, 88.1, 1, "76% Ti 3d"], [11.4, 63.3, 2, "97% O 2p"], [11.7, 57.7, 2, "98% O 2p"], [12.1, 59.3, 8, "87% O 2p"], [16.5, 60.9, 4, "70% O 2p"], [17.0, 56.2, 2, "70% O 2p"], [30.0, 75.8, 6, "74% O 2s"], [42.9, 65.8, 1, "100% Ti 3p", "DFT's"], [44.3, 64.5, 5, "97% Ti 3p", "DFT's"], [69.2, 36.8, 2, "97% Ti 3s", "DFT's"], [522.4, 793.8, 6, "100% O 1s", "DFT's"]], "BEB_cross_section_Å²": {"8 eV": 0.0183, "10 eV": 0.139, "12 eV": 0.308, "15 eV": 1.52, "20 eV": 3.56, "30 eV": 6.46, "50 eV": 9.17, "70 eV": 10.1, "100 eV": 10.3, "200 eV": 8.73, "500 eV": 5.44, "1000 eV": 3.38}, "its_peak": {"eV": 90, "Å²": 10.3}, "BEB_rate_coefficient_for_Maxwellian_electrons_m³_per_s": {"kT = 2 eV": 2.8e-16, "kT = 3 eV": 2.1e-15, "kT = 5 eV": 1.3e-14, "kT = 10 eV": 6.7e-14}, "agreement": "Its first level, at 7.67 eV, is 1% below ωB97M-V's vertical ionisation energy. Its peak is 18% above that on Hartree–Fock's levels, and its rate at kT = 3 eV is 55% above theirs."}, "in_ωB97M-V": {"dipole_moment_D": 0.01, "mean_polarisability_Å³": 7.26}, "atoms_in_ωB97X-D3(BJ)_Å": "Ti 0.000 0.000 0.000; O 1.700 -0.215 -0.586; H 2.515 -0.704 -0.666; O -0.910 1.512 -0.407; H -0.987 2.371 -0.816; O -0.788 -1.295 0.991; H -1.520 -1.667 1.477", "run_times": ["ωB97X-D3(BJ) relaxations of a neutral species, with its vibrations, and its single points in four functionals and with spin–orbit coupling, and its ions at that structure, its Hartree–Fock orbitals and its dipole in small fields, in PySCF (7 atoms): 659 s on 4 vCPUs (AMD EPYC).", "ωB97X-D3(BJ) single points of a neutral and its cation, with the neutral's Hartree–Fock orbitals and G0W0 levels, in PySCF (7 atoms): 46 s on 4 vCPUs (Intel Xeon)."]}